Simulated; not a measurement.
{"formula": "MgGa2O4", "space_group": "Imma", "property": "point defect", "of": {"defect": "Si on Ga's site", "site": ["Ga", "4e", 0, 0.25, 0.6347]}, "method": {"name": "r²SCAN supercell at one k-point, searched from several starting structures in PBEsol, corrected for its size, and set against HSE06's band edges", "program": "VASP 6.6.1, with our DFT code for the band edges and the permittivity, and pydefect 0.10.1 for the correction"}, "notes": ["Charges from +1 to −1 were calculated, in a supercell of 84 atoms whose images lie 10.1 Å apart. There, at one mean-value k-point, away from Γ, VASP relaxed twelve defect structures with PBEsol, and then, with r²SCAN, the best at each charge that the defect held. A relaxation stops, often at its first step in the second functional, once it is predicted to gain under 4 meV more in the first or 8 meV in the second, and that gain is counted. One that runs out of steps may have up to 50 meV left. The size correction (after Kumagai and Oba) uses a static permittivity of 9.1 to 10.5 by axis. Of two sites it is on the one that is lowest at a charge of +1, by 0.12 eV in PBEsol. Its other charges were started only there, and on another site its levels may differ.", "The remaining notes are on the crystal's structure and ground state.", "The gap in r²SCAN is typically 20 to 30% too narrow, by our tests."], "caution": "Some of these results are doubtful; see the notes after them.", "structure": {"cell": {"a": 5.814, "b": 5.898, "c": 8.241}, "sites": [["Mg", "4c", 0.25, 0.25, 0.25], ["Ga", "4a", 0, 0, 0], ["Ga", "4e", 0, 0.25, 0.6347], ["O", "8h", 0, 0.009, 0.2375], ["O", "8i", 0.2359, 0.25, 0.0003]], "relaxed_in": "r²SCAN", "starting_structure": "a calculated one from the Materials Project"}, "values": {"host_band_gap_eV": 4.55, "stable_charges": [1, 0], "transition_levels": [{"charges": "+1/0", "above_valence_band_eV": 4.51, "below_conduction_band_eV": 0.04, "kind": "shallow donor"}], "formation_energy_with_fermi_level_at_valence_band_top_eV": {"+1": -2.95, "0": 1.56}, "formation_energy_with_fermi_level_in_mid_gap_eV": -0.67, "growth_for_these_energies": {"favours_the_defect": "most", "chemical_potentials_from_elements_at_0_K_eV": {"Si": -2.36, "Ga": -0.18}, "in_equilibrium_with": ["solid GaO from our own calculations", "solid MgSiO₃ from the Materials Project"]}}, "ground_state": {"method": "r²SCAN", "program": "our DFT code", "energy_above_hull_meV_per_atom": 6, "magnetic_order": "none"}, "notes_on_the_results": {"notes": ["Aligned by the mean electrostatic potential, HSE06's valence-band top lies 0.83 eV below r²SCAN's, and its conduction-band bottom 0.28 eV above r²SCAN's, whose gap is 3.44 eV with the supercell's settings. Unless it is said below, a deep level stays put while those edges move, so its depth changes by that edge's shift.", "The level (+1/0) is shallow: no deeper state of its electron was found by a search that began in PBEsol, and a hydrogen-like model with a calculated band mass of 0.29 free-electron masses binds it by roughly 0.04 eV.", "At a charge of +1, it has 4 O at 1.68 Å, where Ga had 4 O at 1.86 to 1.90 Å.", "With the Fermi level at the valence-band top, the formation energy is 8.94 eV at a charge of −1. By these runs that charge is never stable, and in a larger cell the defect may not keep it.", "O₂ is taken as no richer than at 1000 K and 1 bar, and all else is at 0 K. With the Fermi level less than 2.95 eV above the valence-band top its energy is below zero, so it would form until it had pushed the Fermi level back.", "Only the nearest neighbours are listed, so longer bonds may be left out. HSE06 often makes so wide a gap too narrow, by a few tenths of an eV or, in the widest, by over 2 eV, so levels may lie further from one edge or both than is given, and one just inside the true gap may be missed. The edges' error also passes into the formation energies of charged states, and of those with a shallow or localised carrier.", "The remaining notes are on the crystal's structure and ground state.", "The crystal lies 6 meV per atom above another structure of this formula, one from OQMD in space group P4_122."], "on_the_method": {"known_error": "Twenty donors' levels were 0.15 eV from measured ones on average, but the seven deeper than 0.1 eV were 0.4 off and the worst 1.4; formation energies were 0.5 eV off for Schottky and Frenkel pairs, nearly all in halides, and a like calculation of neutral oxygen vacancies was 0.8 eV off."}}, "run_times": {"this_property": ["Our DFT code, r²SCAN single point (14 atoms, 4×4×4 k-mesh): 5 s on 4 vCPUs (Intel Xeon 6975P-C).", "Our DFT code, HSE06 single point with band energies (14 atoms, 48 k-points, bands at 1 k-point): 23 s on 16 vCPUs (AMD EPYC).", "Our DFT code, r²SCAN single point with band energies (14 atoms, 5×5×5 k-mesh, bands at 4 k-points): 8 s on 4 vCPUs (AMD EPYC).", "Our DFT code, r²SCAN DFPT Γ-point phonons, permittivity and Born charges with their ground state (14 atoms, 4×4×4 k-mesh, further k-points of its own for the field's response): 25 s on 16 vCPUs (AMD EPYC).", "pydefect, finite-size charge corrections, 13 runs: 2 to 3 s each on 4 vCPUs (AMD EPYC), summing to 28 s.", "Its runs, timed or not, include those on the perfect crystal, and any on an element, but not those behind its hull of competing phases."]}}